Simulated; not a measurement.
{"series": "F in place of O in the middle of the oxide, for orthorhombic Hf₀.₅Zr₀.₅O₂ between electrodes, by the electrode", "what_changes": "the electrode", "about": "These values are gathered from the members' own records, and the series may have further members that aren't given here. A pair of members is compared in the methods that have both. The methods disagree on it if two put it in opposite orders, each by more than any stated margin, and it's otherwise too close to tell if one is within that margin. Signs are counted likewise. A percentage is null where the mean size is within the margin. Agreement between methods doesn't show that they're right.", "quantities": [{"quantity": "the formation energy at the electrode's Fermi level, with atoms from their elements, in eV", "methods_and_checks": ["Plane-wave PAW DFT, with waves that fade out about a cutoff of 510 eV and end at 561, a shifted 2×2×1 k-mesh and 0.2 eV of Gaussian smearing, extrapolated to none. The meta-GGA r²SCAN relaxed all the atoms, and so did the screened hybrid HSE06 for a defect that was put over 3.5 Å into the oxide. The other values, with the meta-GGA LAK's and the GGA PBEsol's, are single points on r²SCAN's structures. Each functional's last run had a search for lower electronic states, and a free spin unless a note says otherwise. A hybrid gives the oxide the widest gap of these, and is the least suited to the metal. Against 10 measured barriers for electrons, in stacks with stoichiometric interfaces, HSE06 was 1.34 eV off on average (42% of their size), mostly too low. That failed our check, as it did no better between like cases than predicting no change. Against 8 measured barriers for electrons, in stacks with oxidised interfaces, HSE06 was 0.80 eV off on average (25% of their size), mostly too low. That failed our check, as it did no better between like cases than predicting no change. A defect's shift of the barrier had the measured sign in 9 of 9 cases in HSE06, as a median over sites, though 7 of those medians were under 0.1 eV. No formation energy or size of a shift was checked. The members also differ in their sites' own bonding. Each stack has its own density, of 6 to 11 × 10¹³ defects per cm², and no energy is corrected to a lone defect."], "members": [{"member": "TiN(111) with 5.6 more O per nm², 7.1 Å from the electrode's outer plane at interface 1, in the orthorhombic Hf₀.₅Zr₀.₅O₂, where O224 had two Hf and one Zr", "note": "Its charge state is 0 in HSE06, LAK and r²SCAN. In LAK and r²SCAN the oxide's inner atoms hold a little charge at the Fermi level, in the tails of the electrode's states or in states of their own. The clean oxide has filled states of its own in its gap, 1.1 eV under the Fermi level in r²SCAN. With a free spin HSE06 makes a false magnet of this electrode (0.19 μB on its average atom), which its values here include. The oxide's first layer at interface 1 is polarised the other way, which makes a head-to-head wall about 5 Å in, with an extra O atom. The Zr atoms at the head-to-head wall can trap electrons, which then count in the charge state of a defect beside them.", "HSE06": 0.98, "LAK": 0.71, "r²SCAN": 0.86}, {"member": "TiN(111), 8.6 Å from the electrode's outer plane at interface 2, in the orthorhombic Hf₀.₅Zr₀.₅O₂, where O256 had two Hf and one Zr", "note": "In LAK and r²SCAN the oxide's inner atoms hold a little charge at the Fermi level, in the tails of the electrode's states or in states of their own. With a free spin HSE06 makes a false magnet of this electrode (0.10 μB on its average atom), so its values here have no spin. In LAK and r²SCAN the spins of far atoms differ from the clean stack's, which adds noise to that energy.", "HSE06": 0.97, "LAK": 0.79, "r²SCAN": 0.87}, {"member": "W(001) with 6.0 more O per nm², 8.9 Å from the electrode's outer plane at interface 2, in the orthorhombic Hf₀.₅Zr₀.₅O₂, where O174 had two Hf and one Zr", "note": "Its charge state is +1 in HSE06, LAK and r²SCAN. ", "HSE06": -0.15, "LAK": -0.17, "r²SCAN": -0.12}, {"member": "W(001), 9.0 Å from the electrode's outer plane at interface 2, in the orthorhombic Hf₀.₅Zr₀.₅O₂, where O176 had two Zr and one Hf", "note": "Its charge state is +1 in HSE06, LAK and r²SCAN. At interface 2 the electrode has drawn O outwards, so that the oxide's outer layers there are rebuilt and have O vacancies of their own.", "HSE06": 0.25, "LAK": 0.15, "r²SCAN": 0.26}], "agreement": {"margin": 0.05, "all methods": {"on_each_member's_sign": {"agree": 4, "disagree": 0}, "on_each_pair's_order": {"agree": 5, "disagree": 0, "too_close_to_tell": 1}}, "LAK against HSE06": {"on_each_member's_sign": {"agree": 4, "disagree": 0}, "on_each_pair's_order": {"agree": 5, "disagree": 0, "too_close_to_tell": 1}, "mean_difference": -0.142, "mean_absolute_difference_as_percent_of_the_mean_size": 24.3, "mean_absolute_difference_in_changes_between_members_as_percent_of_their_mean_size": 20.2}, "r²SCAN against HSE06": {"on_each_member's_sign": {"agree": 4, "disagree": 0}, "on_each_pair's_order": {"agree": 5, "disagree": 0, "too_close_to_tell": 1}, "mean_difference": -0.045, "mean_absolute_difference_as_percent_of_the_mean_size": 11.1, "mean_absolute_difference_in_changes_between_members_as_percent_of_their_mean_size": 13.6}}}]}